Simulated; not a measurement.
{"formula": "Ag7Au5", "space_group": "C2/m", "property": "relaxed structure and formation energy", "method": {"name": "r²SCAN", "program": "dft", "known_error": "On alloys and other crystals with few anions or none in our tests, it missed measured formation enthalpies by 0.05 eV per atom and volumes by 1.5% on average. Its competing phases and elements may have used any of our builds. Put on one zero, their energies agreed within 0.13 meV per atom in nine of ten, but about one magnetic run in fifty ended in another state."}, "notes": ["A learned potential took the relaxation's first steps, and DFT finished it. No distortion of lower symmetry was looked for, except any that an order of spins or orbitals brings, so the crystal may be unstable against one.", "The values with spin–orbit coupling rest on a further run, with no atom moved. All the others leave it out.", "The hull is built from a list of measured and predicted phases of these elements, in the same method. Most of those were relaxed by a learned potential and then loosely by DFT, which in a few left the potential's cell as it was.", "In our tests the cohesive energies of 22 transition metals missed by 0.4 eV per atom on average, and a compound carries its elements' errors in proportion.", "The states at the Fermi level are averaged over about 0.1 eV.", "A label such as Ag1 counts that element's sites, in the structure's order.", "The formation energy is relative to fcc Ag and fcc Au."], "values": {"formation_energy_eV_per_atom": -0.038, "energy_above_hull_meV_per_atom": 35, "cohesive_energy_eV_per_atom": 3.14, "band_gap_eV": 0.0, "states_at_fermi_level_per_eV_per_atom": 0.26, "unenhanced_sommerfeld_coefficient_mJ_per_K2_per_mol_of_atoms": 0.61, "density_g_per_cm3": 13.73, "volume_Å3_per_atom": 17.54, "magnetic_order": "none", "formation_energy_with_spin_orbit_eV_per_atom": -0.034, "band_gap_with_spin_orbit_eV": 0.0, "states_at_fermi_level_with_spin_orbit_per_eV_per_atom": 0.27, "dimensions_of_bonding": 3, "is_polar": false, "nearest_neighbours_Å": {"Ag–Au": 2.81, "Au–Au": 2.82, "Ag–Ag": 2.84}, "neighbours": {"Ag1": "2 Ag at 2.85 Å and 8 Au (4 at 2.85, 2 at 2.87 and 2 at 2.98 Å)", "Ag2 and Ag3": "6 Ag at 2.84 to 2.98 Å and 4 Au at 2.81 to 2.99 Å", "Ag4": "6 Au at 2.83 to 3.00 Å and 4 Ag (1 at 2.85, 2 at 2.86 and 1 at 2.97 Å)", "Au1": "2 Au at 2.82 Å and 8 Ag (4 at 2.84, 2 at 2.86 and 2 at 2.99 Å)", "Au2": "8 Ag at 2.81 to 3.00 Å and 2 Au at 2.82 and 2.85 Å", "Au3": "6 Ag at 2.83 to 2.98 Å and 4 Au (2 at 2.84, 1 at 2.85 and 1 at 3.00 Å)"}, "lowest_mixture_of_other_formulas": [{"formula": "Ag4Au3", "space_group": "Immm", "share_of_atoms": 0.933, "formation_energy_eV_per_atom": -0.074, "structure_is_from": "Alexandria"}, {"formula": "Ag3Au", "space_group": "Pm-3m", "share_of_atoms": 0.067, "formation_energy_eV_per_atom": -0.059, "structure_is_from": "the Materials Project"}], "energy_above_that_mixture_meV_per_atom": 35}, "structure": {"cell": {"a": 8.96, "b": 4.846, "c": 10.143, "beta": 107.13}, "sites": [["Ag", "2a", 0, 0, 0], ["Ag", "4i", 0.0837, 0, 0.7503], ["Ag", "4i", 0.1659, 0, 0.4989], ["Ag", "4i", 0.4149, 0, 0.7504], ["Au", "2d", 0, 0.5, 0.5], ["Au", "4i", 0.2513, 0, 0.2533], ["Au", "4i", 0.3338, 0, 0.0028]], "relaxed_in": "r²SCAN", "before_relaxation": {"source": "a calculated one from the Alexandria database", "space_group": "C2/m", "cell": {"a": 8.961, "b": 4.941, "c": 10.276, "beta": 106.96}, "sites": [["Ag", "2a", 0, 0, 0], ["Ag", "4i", 0.0841, 0, 0.7501], ["Ag", "4i", 0.1658, 0, 0.4989], ["Ag", "4i", 0.4152, 0, 0.7503], ["Au", "2d", 0, 0.5, 0.5], ["Au", "4i", 0.2519, 0, 0.2527], ["Au", "4i", 0.3334, 0, 0.0022]]}}, "notes_on_the_results": {"notes": ["Another structure of this formula, one from Alexandria in space group Pmm2, lies 11 meV per atom below the crystal. That structure has a formation energy of −0.049 eV per atom and 17.4 Å³ per atom, and is listed with 12 atoms in its primitive cell. On its own mesh of k-points, that structure's gap is zero in r²SCAN.", "No lower state came from starting with parallel spins."]}, "run_times": {"relaxation_and_ground_state": ["The learned potential PET-MAD, first guess at the structure, which DFT may not use (12 atoms): 12 s on 4 vCPUs (AMD EPYC).", "r²SCAN single point, 2 runs (12 atoms): 18 s (50 k-points, spin-polarised) and 26 s (144 k-points, light settings) on 4 vCPUs.", "r²SCAN single point, 3 runs (12 atoms): from 9 s (144 k-points, spin-polarised, light settings) to 21 s (500 k-points) on 16 vCPUs (Intel Xeon), summing to 43 s.", "r²SCAN relaxation, 2 runs (12 atoms): 32 s (192 k-points, 9 steps) and 33 s (500 k-points, 5 steps) on 16 vCPUs (Intel Xeon).", "r²SCAN single point with band energies (12 atoms, 240 k-points, bands at 314 k-points): 17 s on 16 vCPUs (AMD EPYC).", "r²SCAN single point with density of states (12 atoms, 100 k-points, 800-point k-mesh for the density of states): 30 s on 16 vCPUs (Intel Xeon).", "r²SCAN+SOC single point with density of states (12 atoms, 100 k-points, 800-point k-mesh for the density of states): 2.2 min on 16 vCPUs (Intel Xeon).", "Together these used 81 vCPU-minutes."]}}